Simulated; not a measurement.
{"formula": "Fe3Ge", "space_group": "Pm-3m", "property": "magnetic ground state among collinear orders", "method": {"name": "r²SCAN", "program": "dft", "known_error": "On metals of V to Ni other than oxides and halides in our tests, it told rightly whether a magnet has a net moment or is an antiferromagnet in 82 of 96, made strong magnets' net moments 14% too large on average, and gave moments to 13 of 22 that have no magnetic order."}, "notes": ["The moments are spins alone, and a site's is that within a sphere whose radius is about 0.4 of its atom's shortest bond.", "The polarisation is averaged over about 0.1 eV.", "Moments that are too large can reverse the polarisation's sign, as they do in iron.", "In our tests r²SCAN made most magnetic metals' net moments too large, a few by over half. A weak moment can be several times too large, and even a large one may not be real."], "caution": "Some of these results are doubtful; see the notes after them.", "structure": {"cell": {"a": 3.663}, "sites": [["Fe", "3c", 0, 0.5, 0.5], ["Ge", "1a", 0, 0, 0]], "relaxed_in": "r²SCAN", "starting_structure": "a calculated one from the Materials Project"}, "values": {"magnetic_order": "ferromagnetic", "kind_of_order_is_decided_in_this_method": true, "net_moment_μB_per_formula_unit": 7.79, "magnetisation_T": 1.85, "site_moments_μB": {"Fe": 2.73, "Ge": -0.14}, "spin_polarisation_at_fermi_level_percent": 19, "list_of_orders": [{"order": "parallel spins", "energy_meV_per_magnetic_atom": 0}, {"order": "spins opposed in 1/4 of the Fe–Fe pairs at 2.59 Å and half at 3.66 Å", "energy_meV_per_magnetic_atom": 148}, {"order": "spins opposed in 1/3 of the Fe–Fe pairs at 2.59 Å and 1/3 at 3.66 Å", "energy_meV_per_magnetic_atom": 173}, {"order": "spins opposed in half of the Fe–Fe pairs at 2.59 Å and all at 3.66 Å", "energy_meV_per_magnetic_atom": 237}]}, "measured": ["The measured magnetic order is ferromagnetic, by magnetisation and Mössbauer spectroscopy (Drijver et al., Journal of Physics F: Metal Physics, 1976).", "The measured net moment is 6.6 μB per formula unit, by magnetisation measurements (Drijver et al., Journal of Physics F: Metal Physics, 1976).", "The measured ordered moment of its Fe atoms is 2.2 μB, by magnetisation measurements (Drijver et al., Journal of Physics F: Metal Physics, 1976).", "A real order can be non-collinear, or repeat over a longer distance than any of the few arrangements that are calculated.", "A measured moment includes the orbital part, which a calculation without spin–orbit coupling leaves out.", "An ordered moment that is measured by neutrons includes the orbital part, and in an antiferromagnet is lowered by zero-point fluctuations of the spins, while a calculated one is the spin within a sphere.", "Measured: net moment 1.65 μB/atom (by magnetisation measurements).", "Measured: saturation moment per atom 1.65 μB (cubic).", "Measured: saturation moment per atom 1.65 μB (cubic L1_2 (ε1), 0 K)."], "ground_state": {"method": "r²SCAN", "program": "dft", "energy_above_hull_meV_per_atom": 0}, "notes_on_the_results": {"notes": ["By their coarse meshes of k-points, the list's energies can be several meV off.", "Only estimates put some other structures of this formula higher, so one may still be lower. They rest partly on a stored DFT result in the DFT code's r²SCAN, and partly on a structure that a learned potential relaxed, and DFT didn't.", "This is the lowest state found from eight collinear starts. The list's distances and energies, per Fe, are from rougher runs with fewer k-points, on the structure relaxed from parallel spins. With the two compared states relaxed and with the full k-points, the best other state of short period lies 157 meV per Fe higher. An order that turns over less often, as with two layers up and two down, lies closer to parallel spins, at +142 meV per Fe with the full k-points, but isn't counted as the best other state. The list leaves out further states, from +262 up."]}}